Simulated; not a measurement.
{"formula": "RhSn2", "space_group": "I4/mcm", "property": "relaxed structure and ground state", "method": {"name": "HSEsol", "program": "dft", "in_general": "The crystal is relaxed with density functional theory in a plane-wave PAW code, using HSEsol, a hybrid of PBEsol with a quarter of exact exchange at short range, with spin. DFT starts from a learned potential's guess (PET-MAD or PET-OMat) where that lies near the starting structure, and from the starting structure too where the guess goes far. A few collinear magnetic orders are tried wherever a moment survives, and the relaxation keeps the starting symmetry unless such an order lowers it. All this is at 0 K, for perfectly ordered crystals, without zero-point energy, spin–orbit coupling, a Hubbard U or long-range dispersion forces. Here r²SCAN relaxes each crystal first and searches its magnetic orders. HSEsol then relaxes it again on a coarser k-mesh, and its energy is corrected to the usual mesh by the change that r²SCAN shows between the two. In HSE06, where we tested it, that leaves an error of about 2 meV per atom in an insulator, and up to 20 in a metal. Where both functionals give a crystal no moments and a gap of over 0.15 eV, and r²SCAN shows that the coarser mesh displaces its structure, that is corrected in the same way.", "caveats": ["HSEsol keeps HSE06's screening length, which HSE06's authors chose partly by its agreement with 13 solids' measured band gaps."]}, "notes": ["HSEsol began from r²SCAN's result, and ran on a coarser k-mesh. Its energy is corrected to the usual mesh by the change that r²SCAN shows between the two, which in a metal leaves it uncertain by 5 to 20 meV per atom."], "values": {"volume_Å3_per_atom": 18.89, "density_g_per_cm3": 9.97, "formation_energy_eV_per_atom": -0.559, "band_gap_eV": 0.0, "magnetic_order": "none"}, "structure": {"cell": {"a": 6.388, "c": 5.556}, "sites": [["Rh", "4a", 0, 0, 0.25], ["Sn", "8h", 0.1628, 0.6628, 0]], "relaxed_in": "HSEsol", "starting_structure": "a measured one from the Crystallography Open Database", "before_relaxation": {"space_group": "I4/mcm", "cell": {"a": 6.41, "c": 5.656}, "sites": [["Rh", "4a", 0, 0, 0.25], ["Sn", "8h", 0.1605, 0.6605, 0]]}}, "measured": ["Measured at an unlisted temperature: a = 6.410 Å and c = 5.656 Å (Havinga et al., Journal of the Less-Common Metals 27, 169, 1972; COD 1523795). The relaxed volume is 2.4% smaller. In the measured cell, the relaxed fractional coordinates put every atom within 0.03 Å of its measured place."], "notes_on_the_results": {"notes": ["Relaxed RhSn₂: space group I4/mcm, 6 atoms in the primitive cell, 18.89 Å³ per atom, 9.97 g/cm³", "Neighbours: Rh has 8 Sn at 2.77 Å and 2 Rh at 2.78 Å. Sn has 4 Rh at 2.77 Å and 11 Sn at 2.94 to 3.47 Å.", "Formation energy: −0.559 eV per atom, from fcc Rh (space group Fm-3m) and grey Sn (space group Fd-3m).", "Magnetism: no moments. No lower state with moments came from a search in r²SCAN, or from a start with high spins in HSEsol.", "r²SCAN had relaxed the crystal to 19.70 Å³ per atom.", "Band gap (HSEsol): none, so it is a metal."]}, "run_times": {"this_calculation": ["r²SCAN single point, 7 runs (6 atoms): from 5 s (9×9×9 k-mesh) to 13 s (768 k-points) on 4 vCPUs, summing to 58 s.", "r²SCAN relaxation, 2 runs (6 atoms, 4 steps): 10 s (9×9×9 k-mesh) and 12 s (7×7×7 k-mesh) on 4 vCPUs.", "HSEsol single point, 3 runs (6 atoms, 5×5×5 k-mesh): from 16 s to 3.3 min (spin-polarised) on 16 vCPUs (AMD EPYC), summing to 4.5 min.", "HSEsol relaxation (6 atoms, 5×5×5 k-mesh, 6 steps): 2.5 min on 16 vCPUs (Intel Xeon).", "Together these used 2.0 vCPU-hours."]}}